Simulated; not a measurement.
{"formula": "TiPdIn2", "space_group": "P4/mmm", "property": "electric field gradients and quadrupole couplings", "method": {"name": "r²SCAN", "program": "our DFT code", "known_error": "In our tests on 74 crystals, none a known magnet or with a U, 83 quadrupole couplings lay typically 10% from the measured ones, but small ones can be far off, and in four salts with nearly degenerate d orbitals Fe's Mössbauer splittings were mostly 1.6 to 3 times too large."}, "notes": ["The gradients are for atoms at rest. Vzz is the tensor's principal value of largest size. A coupling is the size of eQVzz/h, for the isotope's tabulated quadrupole moment Q (Stone, IAEA, INDC(NDS)-0833, 2021).", "Spin–orbit coupling is left out, which can move the gradients at and beside In. In our tests it moved some heavy elements' by next to nothing, and Bi's in Bi₂Se₃ by over half.", "The gradient at Pd is what is left of large parts that cancel. In our repeats of gradients over 0.3 × 10²¹ V/m² that passed our other checks, our DFT code's and VASP's sizes differed by over a quarter at 3 of 36 sites of Pd and 12 of 55 of Pt.", "The gradients are those of the magnetic state, whose order, uneven filling of the orbitals or slight distortion can give a site a gradient or an asymmetry that the structure's symmetry forbids. Where it makes a site's atoms differ, the largest is given. An NQR line leaves out the hyperfine field of that order, which would split it."], "caution": "Some of these results are doubtful; see the notes after them.", "structure": {"cell": {"a": 3.125, "c": 7.496}, "sites": [["Ti", "1a", 0, 0, 0], ["Pd", "1b", 0, 0, 0.5], ["In", "2h", 0.5, 0.5, 0.2661]], "relaxed_in": "r²SCAN", "starting_structure": "a calculated one from the Alexandria database"}, "values": {"sites": {"Ti": {"Vzz_1e21_V_per_m2": 3.77, "asymmetry": 0.0, "isotope": "49Ti", "quadrupole_coupling_size_MHz": 22.5, "highest_NQR_line_MHz": 4.82}, "Pd": {"Vzz_1e21_V_per_m2": 3.22, "asymmetry": 0.0, "isotope": "105Pd", "quadrupole_coupling_size_MHz": 51.5, "highest_NQR_line_MHz": 15.4}, "In": {"Vzz_1e21_V_per_m2": -4.9, "asymmetry": 0.0, "Vzz_axis": "along c", "isotope": "115In", "quadrupole_coupling_size_MHz": 91.5, "highest_NQR_line_MHz": 15.2}}}, "ground_state": {"method": "r²SCAN", "program": "our DFT code", "energy_above_hull_meV_per_atom": 36, "magnetic_order": "antiferromagnetic"}, "notes_on_the_results": {"notes": ["By Löwdin's projections, In's p orbital along the axis of Vzz holds 0.84 electrons, and the two across it 0.75 each on average. These counts move charge from anions to cations, so they compare only between sites with like neighbours, and to about 0.03 electron. In our tests an imbalance of under 0.2 electron followed the gradient poorly.", "At Ti and Pd, a coarser mesh of k-points may change the gradient by up to a quarter, or by 0.04 × 10²¹ V/m² where it is small.", "The remaining notes are on the crystal's structure and ground state.", "Only some starts reach its moments, and DFT often gives such a metal moments that the real one lacks, so this one's may not be real."]}, "run_times": {"this_property": ["Our DFT code, r²SCAN single point with electric field gradients, 2 runs (8 atoms, spin-polarised): 23 s (1,200 k-points) and 40 s (2,700 k-points) on 16 vCPUs (AMD EPYC).", "Our DFT code, r²SCAN single point (8 atoms, 1,728 k-points, spin-polarised): 40 s on 16 vCPUs (AMD EPYC).", "Together these used 27 vCPU-minutes."]}}